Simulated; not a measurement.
{"formula": "BaSrF4", "space_group": "I4_1/amd", "property": "elastic stiffness", "method": {"name": "r²SCAN, from the stresses under strains of about 1% with the atoms relaxed, at 0 K", "program": "dft", "known_error": "In our tests of r²SCAN on semiconductors and insulators without moments, the bulk modulus was typically 6% from the measured one (167 crystals), and the shear modulus 4%, mostly too high (57)."}, "notes": ["The constants are the independent ones, in Voigt's notation, with x along a and y in the plane of a and b.", "The first three moduli are a polycrystal's, as Hill's means of Reuss's and Voigt's bounds, and they give the sound speeds and the Debye temperature. The hydrostatic bulk modulus is a single crystal's, in the limit of zero pressure. The minimum conductivity is Cahill's estimate of what vibrations alone would carry in the same solid fully disordered, at high temperature, and isn't the crystal's.", "An elastically stable crystal can still have unstable vibrations.", "The remaining notes are on the crystal's structure and ground state.", "The gap of a halide in r²SCAN is typically 25 to 35% too narrow, by our tests."], "structure": {"origin_choice": 2, "cell": {"a": 6.012, "c": 11.922}, "sites": [["Ba", "4a", 0, 0.75, 0.125], ["Sr", "4b", 0, 0.25, 0.375], ["F", "16f", 0.2665, 0, 0]], "relaxed_in": "r²SCAN", "starting_structure": "a calculated one from the Alexandria database"}, "values": {"bulk_modulus_GPa": 66.9, "shear_modulus_GPa": 29.4, "young_modulus_GPa": 77.0, "poisson_ratio": 0.31, "elastically_stable": true, "elastic_constants_GPa": {"C11": 109, "C12": 48.1, "C13": 45.6, "C33": 105, "C44": 28.7, "C66": 28.5}, "density_g_per_cm3": 4.64, "hydrostatic_bulk_modulus_GPa": 66.9, "bulk_modulus_bounds_GPa": [66.9, 66.9], "shear_modulus_bounds_GPa": [29.4, 29.5], "universal_anisotropy_index": 0.01, "bulk_over_shear_modulus": 2.27, "young_moduli_along_x_y_z_GPa": [80.3, 80.3, 78.7], "linear_compressibilities_along_x_y_z_per_TPa": [4.81, 4.81, 5.33], "longitudinal_sound_speed_km_per_s": 4.78, "transverse_sound_speed_km_per_s": 2.52, "mean_sound_speed_km_per_s": 2.82, "debye_temperature_K": 320, "minimum_lattice_thermal_conductivity_W_per_m_K": 0.8}, "ground_state": {"method": "r²SCAN", "program": "dft", "energy_above_hull_meV_per_atom": 14, "magnetic_order": "none"}, "run_times": {"this_property": ["r²SCAN relaxation in a fixed cell for the elastic constants, 4 runs (12 atoms, 5×5×5 k-mesh): from 9 s (3 steps) to 15 s (4 steps) on 16 vCPUs (AMD EPYC), summing to 46 s."]}}